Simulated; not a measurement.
{"formula": "Ca10V3O12(PO4)3F2", "space_group": "P-6", "property": "refractive index and optical absorption", "method": {"name": "r²SCAN by independent particles, moved to HSE06's gap, without excitons, local fields, phonons or spin–orbit coupling", "program": "dft", "known_error": "In our tests on 54 crystals with direct gaps over 1.2 eV, it missed the refractive index measured below the gap by 3% on average, while Abbe numbers were about a quarter too high, and absorption near the edge was often only half the measured."}, "notes": ["The onsets share the error of HSE06's gap. In our tests on 35 oxides of early transition metals to which it gave over 4 eV, HSE06's gap was always wider than the measured one, mostly an edge of absorption, by 1.0 eV on average.", "Coordinates of k are in the reciprocal axes of the conventional cell.", "The remaining notes are on the crystal's structure and ground state.", "In our tests on thirteen oxides of pentavalent V, the gap in r²SCAN was from 13% narrower than the measured one to 30% wider, and more often wider."], "structure": {"cell": {"a": 9.568, "c": 6.893}, "sites": [["Ca", "2g", 0, 0, 0.2507], ["Ca", "2h", "1/3", "2/3", 0.255], ["Ca", "3j", 0.4183, 0.0902, 0], ["Ca", "3k", 0.4203, 0.3217, 0.5], ["V", "3j", 0.0618, 0.6993, 0], ["P", "3k", 0.043, 0.3036, 0.5], ["O", "3j", 0.1826, 0.1577, 0], ["O", "3j", 0.1955, 0.4649, 0], ["O", "3k", 0.0731, 0.8657, 0.5], ["O", "3k", 0.1633, 0.4853, 0.5], ["O", "6l", -0.0023, 0.5746, 0.1947], ["O", "6l", 0.3185, 0.0682, 0.3204], ["F", "1e", "2/3", "1/3", 0], ["F", "1f", "2/3", "1/3", 0.5]], "relaxed_in": "r²SCAN", "starting_structure": "a calculated one from the Materials Project"}, "values": {"refractive_index_at_long_wavelengths": 1.77, "electronic_permittivity": 3.14, "refractive_index_at_589_nm": 1.8, "birefringence_at_long_wavelengths": 0.0, "birefringence_at_589_nm": 0.0, "abbe_number": 42, "onset_of_direct_absorption_at_1_per_μm_eV": 5.54, "onset_above_band_gap_eV": 0.02, "onset_of_direct_absorption_at_10_per_μm_eV": 5.74, "direct_absorption_at_589_nm_per_μm": 0, "efficiency_of_an_ideal_solar_cell_0.5_μm_thick_by_direct_absorption_percent": 0.0}, "ground_state": {"method": "r²SCAN", "program": "dft", "energy_above_hull_meV_per_atom": 4, "magnetic_order": "none"}, "notes_on_the_results": {"notes": ["Every transition is moved up by 1.32 eV, which makes the least direct gap 5.54 eV, as in HSE06. That is also its band gap, to within 0.02 eV.", "The transition across r²SCAN's least direct gap, at a point near k = (0.2, 0.07, 0), is weak: its Kane energy 2|p|²/m is 0.03 eV, as a mean over polarisations (0.00 across c and 0.09 along c). The first transition at that point whose mean Kane energy is 1 eV or more lies 0.78 eV higher.", "Up to 13 eV, the mean ε₂, smoothed by 0.1 eV, has peaks of 3.0 at 6.3 eV, 2.8 at 7.8 eV, 3.7 at 10.2 eV and 3.3 at 11.3 eV."]}, "run_times": {"this_property": ["HSE06 single point with band energies (42 atoms, 12 k-points, bands at 6 k-points): 83 s on 16 vCPUs (AMD EPYC).", "r²SCAN single point with independent-particle optics (42 atoms, 36 k-points, 341 bands, k·p interpolation between the k-points): 3.2 min on 4 vCPUs (AMD EPYC).", "r²SCAN single point with independent-particle optics (42 atoms, 36 k-points, 1 k-point for the optics, 135 empty bands): 2.0 min on 4 vCPUs (AMD EPYC).", "Together these used 43 vCPU-minutes."]}}